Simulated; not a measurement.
{"formula": "Ni15Ti4O24", "space_group": "P-3m1", "property": "refractive index and optical absorption", "method": {"name": "r²SCAN+U by independent particles, moved to HSE06's gap, without excitons, local fields, phonons or spin–orbit coupling", "program": "dft", "known_error": "We have no test on magnets, and in our tests on 54 other crystals with direct gaps over 1.2 eV, it missed the refractive index measured below the gap by 3% on average."}, "notes": ["In a magnet one shift for all transitions is crude, and those within an ion's own shell, which colour many such crystals, are missing.", "The onsets share the error of HSE06's gap. In our tests on 44 magnetic insulators of 3d metals, HSE06 missed the measured gap, mostly an edge of absorption, by 0.7 eV on average, and was usually too wide.", "The remaining notes are on the crystal's structure and ground state.", "In our tests on oxides of divalent Mn or Ni, the gap in r²SCAN with a U was mostly too narrow, by up to 1.8 eV.", "r²SCAN+U can choose the wrong magnetic order, or give one to a crystal that really has none."], "values": {"refractive_index_at_long_wavelengths": 2.19, "electronic_permittivity": 4.82, "refractive_index_at_589_nm": 2.28, "refractive_index_at_589_nm_by_polarisation": {"across c": 2.28, "along c": 2.29}, "birefringence_at_long_wavelengths": 0.001, "birefringence_at_589_nm": 0.004, "abbe_number": 16, "onset_of_direct_absorption_at_1_per_μm_eV": 3.06, "onset_above_band_gap_eV": 0.27, "onset_of_direct_absorption_at_10_per_μm_eV": 3.76, "direct_absorption_at_589_nm_per_μm": 0, "efficiency_of_an_ideal_solar_cell_0.5_μm_thick_by_direct_absorption_percent": 3.7}, "structure": {"cell": {"a": 5.904, "c": 14.375}, "sites": [["Ni", "1a", 0, 0, 0], ["Ni", "2d", "1/3", "2/3", 0.3324], ["Ni", "3e", 0.5, 0, 0], ["Ni", "3f", 0.5, 0, 0.5], ["Ni", "6i", 0.1648, 0.8352, 0.1665], ["Ti", "2c", 0, 0, 0.3759], ["Ti", "2d", "1/3", "2/3", 0.7117], ["O", "2c", 0, 0, 0.2483], ["O", "2d", "1/3", "2/3", 0.0831], ["O", "2d", "1/3", "2/3", 0.5832], ["O", "6i", 0.1503, 0.8497, 0.9252], ["O", "6i", 0.1703, 0.8297, 0.4174], ["O", "6i", 0.4965, 0.5035, 0.247]], "relaxed_in": "r²SCAN+U (U = 2.4 eV on Ni and 1.4 eV on Ti)", "starting_structure": "a calculated one from the Materials Project"}, "ground_state": {"method": "r²SCAN+U", "program": "dft", "energy_above_hull_meV_per_atom": 0, "magnetic_order": "ferrimagnetic"}, "notes_on_the_results": {"notes": ["Every transition is moved up by 1.10 eV, which makes the least direct gap 2.86 eV, as in HSE06. The band gap in HSE06 is 2.79 eV, and without a phonon or the flip of a spin nothing is absorbed between the two.", "The transition across r²SCAN+U's least direct gap, at L, is forbidden or nearly so: its Kane energy 2|p|²/m is under 0.01 eV. The first transition at that point whose mean Kane energy is 1 eV or more lies 2.34 eV higher.", "The polarisations' onsets lie close together: their spread, from where one reaches 1 per μm to where all do, is 0.02 eV.", "Up to 10 eV, the mean ε₂, smoothed, has peaks of 1.5 at 3.9 eV, 6.1 at 5.9 eV and 5.1 at 7.8 eV.", "Sunlight (AM1.5G) offers 3.1 mA/cm² above the band gap of 2.79 eV, of which a film 500 nm thick on a mirror, with no reflection at its front, absorbs 1.6 by direct transitions. With only the radiative loss of a perfect absorber with that gap, a film's efficiency would be 3.7%."]}, "run_times": {"this_property": ["HSE06 single point with band energies (43 atoms, 36 k-points, bands at 4 k-points, spin-polarised): 2.5 min on 32 vCPUs (AMD EPYC).", "r²SCAN+U single point with independent-particle optics, 2 runs (43 atoms, 196 k-points, spin-polarised): 2.8 min (1 k-point for the optics, 151 empty bands) and 46 min (200 empty bands) on 16 vCPUs (AMD EPYC).", "Together these used 14 vCPU-hours."]}}